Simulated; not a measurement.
{"formula": "K2LiInAs2", "space_group": "Cmce", "property": "point defect", "of": {"defect": "Pm on In's site"}, "method": {"name": "HSE06 supercell at one k-point, with the atoms held where r²SCAN+rVV10 left them after a search in PBEsol, and corrected for its size, with the 4f electrons of Pm held in the core, as many as Pm³⁺ has", "program": "VASP 6.6.1, with our DFT code for the band gap and the permittivities, and pydefect 0.10.1 for the correction", "known_error": "This sort of defect wasn't checked systematically, but donors' levels deeper than 0.1 eV were 0.3 eV from measured ones on average, and anion vacancies' 0.5 eV; any level at which the 4f shell of Pm gains or loses an electron is missing, and so is any charge that needs one."}, "notes": ["Charges from +2 to −2 were calculated, in a supercell of 48 atoms whose images lie 11.9 Å apart. There, at one mean-value k-point, away from Γ, VASP relaxed 15 defect structures with PBEsol, and then, with r²SCAN+rVV10, the best at each charge that the defect held. A relaxation stops, often at its first step in the second functional, once it is predicted to gain under 4 meV more in the first or 8 meV in the second, and that gain is counted. One that runs out of steps may have up to 50 meV left. The size correction (after Kumagai and Oba) uses a static permittivity of 9.0 to 14.0 by axis.", "VASP then ran HSE06 on one of the defect's structures and on the perfect cell, with the atoms held. Those are the states that were stable in r²SCAN or might become so, and the hybrid hasn't tested any other charge. The valence-band top is the perfect cell's highest level, moved by r²SCAN's step from its k-point to the true top, and the gap of 1.4 eV is HSE06's by our DFT code.", "The 4f electrons of Pm are held in the core, so any band edge, level or trapping that they would bring is left out.", "An electron that might trap itself beside it wasn't sought. Only the nearest neighbours are listed, so longer bonds may be left out.", "The remaining notes are on the crystal's structure and ground state.", "The gap in r²SCAN+rVV10 is typically 20 to 30% too narrow, by our tests."], "structure": {"cell": {"a": 12.818, "b": 15.461, "c": 6.367}, "sites": [["K", "8e", 0.25, 0.1766, 0.25], ["K", "8f", 0, 0.1741, 0.7263], ["Li", "8d", 0.3805, 0, 0], ["In", "8d", 0.1319, 0, 0], ["As", "8e", 0.25, 0.3987, 0.25], ["As", "8f", 0, 0.0984, 0.2312]], "relaxed_in": "r²SCAN+rVV10", "starting_structure": "a measured one from the Crystallography Open Database"}, "values": {"host_band_gap_eV": 1.42, "stable_charges": [0], "transition_levels": []}, "ground_state": {"method": "r²SCAN+rVV10", "program": "our DFT code", "energy_above_hull_meV_per_atom": 0, "magnetic_order": "none"}, "notes_on_the_results": {"notes": ["The defect is neutral at every Fermi level, with no level found in the gap. No positive state was found to be stable in the gap. No negative state was found to be stable in the gap.", "Counting from the valence-band top, the study from r²SCAN+rVV10's energies, in the same gap, has no level in the gap.", "At a charge of 0, it has 4 As at 2.82 Å, 3 Li at 3.29 to 3.32 Å and 1 In at 3.34 Å, where In had 4 As at 2.70 Å, 3 Li at 3.19 Å and 1 In at 3.38 Å."]}, "run_times": {"this_property": ["Our DFT code, r²SCAN single point (24 atoms, 16 k-points): 22 s on 4 vCPUs (AMD EPYC).", "Our DFT code, r²SCAN single point (24 atoms, 72 k-points): 12 s on 16 vCPUs (AMD EPYC).", "Our DFT code, r²SCAN single point with band energies (24 atoms, 16 k-points, bands at 31 k-points): 12 s on 16 vCPUs (AMD EPYC).", "Our DFT code, r²SCAN single point with band energies, 3 runs (24 atoms, 16 k-points): from 27 s (bands at 9 k-points) to 31 s (bands at 5 k-points) on 4 vCPUs (AMD EPYC), summing to 86 s.", "Our DFT code, HSE06 single point with band energies (24 atoms, 45 k-points, bands at 1 k-point): 5.1 min on 32 vCPUs (AMD EPYC).", "Our DFT code, r²SCAN single point with band energies (24 atoms, 45 k-points, bands at 4 k-points): 12 s on 16 vCPUs (AMD EPYC).", "Our DFT code, r²SCAN DFPT Γ-point phonons, permittivity and Born charges with their ground state (24 atoms, 45 k-points, further k-points of its own for the field's response): 2.9 min on 16 vCPUs (AMD EPYC).", "pydefect, finite-size charge corrections, 14 runs: 2 s each on 4 vCPUs (Intel Xeon), summing to 28 s.", "Its runs, timed or not, include those on the perfect crystal, and the semilocal search for the defect's structures."]}}